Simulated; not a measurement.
{"formula": "Cs2SnI6", "space_group": "Fm-3m", "property": "the optical frequencies, with the atoms that move in each", "method": {"name": "lattice dynamics at Γ, starting from the crystal as relaxed in PBE0", "program": "our DFT code", "run_in": "PBE0", "as_run": ["Our DFT code calculated the vibrations at Γ by perturbation theory in PBE0, for the relaxed crystal. The force constants come from a coarser k-mesh than usual, and are corrected by the change that r²SCAN shows between the two."], "in_general": "The harmonic frequencies at the zone centre of the primitive cell are calculated in the ground state's own method and magnetic order, for a metal or an insulator. They leave out the longitudinal shift, anharmonicity and the rest of the zone, so they can't show that a crystal is stable. Against 15 or more crystals' measurements, r²SCAN's and HSE06's highest frequency was typically 2 or 3% off, more if soft. Our DFT code gives the force constants, or VASP the forces on displaced atoms, from which our own scripts take them. The scripts impose the crystal's symmetry and the acoustic sum rule, and find the modes."}, "notes": ["Our DFT code calculated the vibrations at Γ by perturbation theory in PBE0, for the relaxed crystal. The force constants come from a coarser k-mesh than usual, and are corrected by the change that r²SCAN shows between the two."], "caution": "Some of these results are doubtful; see the notes after them.", "structure": {"cell": {"a": 11.941}, "sites": [["Cs", "8c", 0.25, 0.25, 0.25], ["Sn", "4a", 0, 0, 0], ["I", "24e", 0.24, 0, 0]], "relaxed_in": "PBE0", "starting_structure": "a measured one from the Crystallography Open Database"}, "values": {"lowest_optical_vibration_at_Γ_in_cm⁻¹": 10, "highest_vibration_at_Γ_without_the_longitudinal_shift_in_cm⁻¹": 163}, "notes_on_the_results": {"notes": ["Optical vibrations at Γ in cm⁻¹, each with the element that has the largest share of its kinetic energy: 10 (×3, 100% I), 30 (×3, 99% Cs), 31 (×3, 77% Cs), 47 (×3, 100% I), 70 (×3, 99% I), 81 (×3, 84% I), 93 (×2, 100% I), 126 (100% I), 163 (×3, 70% Sn). In a polar crystal these are the transverse frequencies.", "The lowest frequency is too near zero to tell whether the crystal would distort, since for such a vibration a real one under 20 cm⁻¹ can't be told from an imaginary one.", "Each element's frequency in cm⁻¹, if one of its atoms moved in every primitive cell, all in step, with the other atoms held, as a root mean square over sites and directions: Cs 29, Sn 141 and I 73. The root mean square of all the frequencies at Γ, with the three acoustic ones as zero, is 77 cm⁻¹."], "on_the_method": {"caveats": ["The lowest frequency is too near zero to tell whether the crystal would distort, since for such a vibration a real one under 20 cm⁻¹ can't be told from an imaginary one."]}}, "run_times": {"this_calculation": ["Our DFT code, PBE0 DFPT Γ-point phonons with their ground state (9 atoms, 3×3×3 k-mesh): 4.6 min on 32 vCPUs (AMD EPYC).", "Our DFT code, r²SCAN DFPT Γ-point phonons with their ground state, 2 runs (9 atoms): 19 s (3×3×3 k-mesh) and 34 s (5×5×5 k-mesh) on 16 vCPUs (AMD EPYC).", "Together these used 2.7 vCPU-hours."]}}